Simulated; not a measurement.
{"formula": "Zr(AsO4)F", "space_group": "C2/m", "property": "effective masses", "method": {"name": "r²SCAN without spin–orbit coupling or phonons, as the bare bands' conductivity masses, averaged over each edge's carriers at 300 K", "program": "The DFT code and BoltzTraP2 26.3.1", "known_error": "We have no test on bands as narrow as its holes', whose masses depend strongly on the functional, and whose real carriers often hop as small polarons, while in our tests the electrons' masses of 12 semiconductors were 8% off HSE06's."}, "notes": ["A carrier's mass is the harmonic mean over directions.", "The distance to the next band is the least at one k-point, among the states within 0.1 eV of the edge.", "Coordinates of k are in the reciprocal axes of the conventional cell.", "The remaining notes are on the crystal's structure and ground state.", "The gap in r²SCAN is typically 20 to 30% too narrow, by our tests."], "values": {"electron_mass_mₑ": 1.8, "electron_masses_by_direction_mₑ": {"at 5° from [10−1]": 1.3, "at 14° from [101]": 1.9, "along b": 2.6}, "electron_density_of_states_mass_mₑ": 2.0, "effective_density_of_conduction_states_at_300_K_per_cm3": 7.2e+19, "conduction_bottom_at": "zone-boundary point k = (1, 0, 0)", "distance_to_the_next_conduction_band_eV": 0.15, "hole_mass_mₑ": 6.9, "hole_masses_by_direction_mₑ": {"at 2° from the normal to the ab plane": 3.3, "at 2° from a": 12, "along b": 22}, "hole_density_of_states_mass_mₑ": 16, "effective_density_of_valence_states_at_300_K_per_cm3": 1.5e+21, "valence_top_at": "near k = (0.26, 0.51, −0.1)", "distance_to_the_next_valence_band_eV": 0.03}, "structure": {"cell": {"a": 8.833, "b": 6.705, "c": 6.443, "beta": 107.53}, "sites": [["Zr", "4i", 0.2155, 0, 0.1188], ["As", "4i", 0.3501, 0, 0.7072], ["O", "4i", 0.231, 0, 0.4547], ["O", "4i", 0.4574, 0, 0.2646], ["O", "8j", 0.1956, 0.3145, 0.1406], ["F", "4i", 0.0247, 0, 0.8334]], "relaxed_in": "r²SCAN", "starting_structure": "a calculated one from the Alexandria database"}, "ground_state": {"method": "r²SCAN", "program": "dft", "energy_above_hull_meV_per_atom": 0, "magnetic_order": "none"}, "notes_on_the_results": {"notes": ["The valence band comes within 0.02 eV of its top at a point near k = (0, 0.33, 0) too."]}, "run_times": {"this_property": ["r²SCAN single point with band energies, 5 runs (14 atoms, 48 k-points): from 8 s (bands at 88 k-points) to 13 s (bands at 320 k-points) on 16 vCPUs (AMD EPYC), summing to 51 s.", "r²SCAN single point with band energies (14 atoms, 48 k-points, bands at 1 k-point): 9 s on 4 vCPUs (AMD EPYC).", "BoltzTraP2, band interpolation and Boltzmann transport (14 atoms, 9 bands, 615 irreducible k-points): 10 s on 4 vCPUs (Intel Xeon).", "Together these used 15 vCPU-minutes."]}}